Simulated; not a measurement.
{"formula": "CaIn2S4", "space_group": "P4_122", "property": "band gap under pressure", "method": {"name": "r²SCAN, from cells of slightly less and more volume with the shape and atoms relaxed, at 0 K", "program": "dft", "known_error": "In our tests of r²SCAN on nine mostly stiff crystals without moments, the gap's dE/d ln V was on average 1.0 eV from the measured one and its dE/dP 7 meV per GPa, though a soft crystal's error per GPa can be many times that."}, "notes": ["The remaining notes are on the crystal's structure and ground state.", "The gap in r²SCAN is typically 20 to 30% too narrow, by our tests."], "values": {"gap_slope_with_pressure_meV_per_GPa": 69.4, "gap_slope_with_log_volume_eV": -4.75, "least_direct_gap_slope_with_log_volume_eV": -4.75, "hydrostatic_bulk_modulus_GPa": 68.5}, "structure": {"cell": {"a": 7.856, "c": 10.975}, "sites": [["Ca", "4a", 0, 0.2463, 0], ["In", "4b", 0.5, 0.2418, 0], ["In", "4c", 0.2587, 0.2587, 0.375], ["S", "8d", 0.0086, 0.2611, 0.7459], ["S", "8d", 0.2629, 0.4845, 0.9886]], "relaxed_in": "r²SCAN", "starting_structure": "a calculated one from the Alexandria database"}, "ground_state": {"method": "r²SCAN", "program": "dft", "energy_above_hull_meV_per_atom": 33, "band_gap_eV": 1.43, "magnetic_order": "none"}, "notes_on_the_results": {"notes": ["With 2% less and more volume (steps of 0.02 in ln V), and the shape and atoms relaxed, the pressure changes by +1.43 and −1.31 GPa, which is a bulk modulus of 68.5 GPa. Each 1% of volume changes a by 0.32% and c by 0.37%.", "The r²SCAN gap changes by +94 meV when squeezed and by −96 meV when stretched, so dE/d ln V is −4.75 eV and dE/dP is 69.4 meV per GPa.", "The gap stays direct, so the least direct gap has nearly the same slope."]}, "run_times": {"this_property": ["r²SCAN relaxation in a fixed cell, 5 runs (28 atoms, 64 k-points): from 13 s (1 step) to 35 s (4 steps) on 16 vCPUs (AMD EPYC), summing to 1.8 min.", "r²SCAN single point with band energies, 3 runs (28 atoms, bands at 21 k-points): from 8 s to 15 s (both of those: 3×3×3 k-mesh) on 16 vCPUs (AMD EPYC), summing to 35 s.", "Together these used 39 vCPU-minutes."]}}